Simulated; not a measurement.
{"series": "Ions by the loss of X from HfClX2, in the gas", "what_changes": "the ligand X", "about": "These values are gathered from the members' own records, and the series may have further members that aren't given here. A pair of members is compared in the methods that have both. The methods disagree on it if two put it in opposite orders, each by more than any stated margin, and it's otherwise too close to tell if one is within that margin. Signs are counted likewise. A percentage is null where the mean size is within the margin. Agreement between methods doesn't show that they're right.", "quantities": [{"quantity": "the threshold at 0 K of dissociative attachment, with the electron on what is lost, in eV", "methods_and_checks": ["A threshold is the least energy that an electron has to bring for the parts at rest, with no barrier or resonance calculated, and a negative one means that the step gives out energy. Single points in PySCF, in a triple-zeta basis with diffuse functions (quadruple zeta for CCSD(T)), on ωB97X-D3(BJ) structures, with a shared spin–orbit shift and, unless the value is vertical, zero-point energy. A member may never have been made. Each ion has the lowest form that any start reached. Other isomers weren't searched for, and may lie lower. Thresholds of attachment aren't checked against measurements."], "members": [{"member": "e⁻ + HfCp2Cl → HfCpCl + Cp⁻ (X = Cp)", "note": "The methods disagree on the spin of HfCpCl: the triplet is lower in r²SCAN-D4, by up to 0.03 eV. The relaxed HfCpCl is taken as the singlet in every method. In ωB97M-V, HfCpCl is a mixture of spins (⟨S²⟩ is 0.45, against 0.00 for a pure singlet), and no energy is corrected for that.", "ωB97M-V": 2.74, "PBE0-D3(BJ)": 2.81, "r²SCAN-D4": 2.8, "B2GP-PLYP-D3(BJ)": 2.92}, {"member": "e⁻ + HfH2Cl → HfHCl + H⁻ (X = H)", "note": "In ωB97M-V, HfHCl is a mixture of spins (⟨S²⟩ is 0.26, against 0.00 for a pure singlet), and no energy is corrected for that.", "ωB97M-V": 2.33, "PBE0-D3(BJ)": 2.52, "r²SCAN-D4": 2.53, "B2GP-PLYP-D3(BJ)": 2.62, "CCSD(T)": 2.37}, {"member": "e⁻ + HfF2Cl → HfFCl + F⁻ (X = F)", "note": "In the reference determinant of CCSD(T), HfFCl is a mixture of spins (⟨S²⟩ is 0.48, against 0.00 for a pure singlet), which makes CCSD(T) less sure.", "ωB97M-V": 3.34, "PBE0-D3(BJ)": 3.55, "r²SCAN-D4": 3.74, "B2GP-PLYP-D3(BJ)": 3.44, "CCSD(T)": 3.39}, {"member": "e⁻ + HfClBr2 → HfClBr + Br⁻ (X = Br)", "note": "In ωB97M-V, HfClBr is a mixture of spins (⟨S²⟩ is 0.17, against 0.00 for a pure singlet), and no energy is corrected for that.", "ωB97M-V": 1.04, "PBE0-D3(BJ)": 1.3, "r²SCAN-D4": 1.42, "B2GP-PLYP-D3(BJ)": 1.33, "CCSD(T)": 1.15}, {"member": "e⁻ + HfCl(NH2)2 → HfCl(NH2) + NH2⁻ (X = NH2, amido)", "ωB97M-V": 3.69, "PBE0-D3(BJ)": 3.94, "r²SCAN-D4": 4.04, "B2GP-PLYP-D3(BJ)": 3.79, "CCSD(T)": 3.58}, {"member": "e⁻ + HfCl(NMe2)2 → HfCl(NMe2) + NMe2⁻ (X = NMe2, dimethylamido)", "ωB97M-V": 3.32, "PBE0-D3(BJ)": 3.56, "r²SCAN-D4": 3.55, "B2GP-PLYP-D3(BJ)": 3.47}, {"member": "e⁻ + HfCl(OH)2 → HfCl(OH) + OH⁻ (X = OH, hydroxo)", "ωB97M-V": 3.73, "PBE0-D3(BJ)": 4.05, "r²SCAN-D4": 4.13, "B2GP-PLYP-D3(BJ)": 3.83, "CCSD(T)": 3.68}, {"member": "e⁻ + HfCl(OMe)2 → HfCl(OMe) + OCH3⁻ (X = OMe, methoxo)", "ωB97M-V": 3.43, "PBE0-D3(BJ)": 3.69, "r²SCAN-D4": 3.78, "B2GP-PLYP-D3(BJ)": 3.59, "CCSD(T)": 3.45}], "agreement": {"margin": 0.05, "all methods": {"on_each_member's_sign": {"agree": 8, "disagree": 0}, "on_each_pair's_order": {"agree": 25, "disagree": 0, "too_close_to_tell": 3}}, "PBE0-D3(BJ) against ωB97M-V": {"on_each_member's_sign": {"agree": 8, "disagree": 0}, "on_each_pair's_order": {"agree": 26, "disagree": 0, "too_close_to_tell": 2}, "mean_difference": 0.225, "mean_absolute_difference_as_percent_of_the_mean_size": 7.6, "mean_absolute_difference_in_changes_between_members_as_percent_of_their_mean_size": 8.2}, "r²SCAN-D4 against ωB97M-V": {"on_each_member's_sign": {"agree": 8, "disagree": 0}, "on_each_pair's_order": {"agree": 25, "disagree": 0, "too_close_to_tell": 3}, "mean_difference": 0.296, "mean_absolute_difference_as_percent_of_the_mean_size": 10.0, "mean_absolute_difference_in_changes_between_members_as_percent_of_their_mean_size": 13.8}, "B2GP-PLYP-D3(BJ) against ωB97M-V": {"on_each_member's_sign": {"agree": 8, "disagree": 0}, "on_each_pair's_order": {"agree": 26, "disagree": 0, "too_close_to_tell": 2}, "mean_difference": 0.171, "mean_absolute_difference_as_percent_of_the_mean_size": 5.8, "mean_absolute_difference_in_changes_between_members_as_percent_of_their_mean_size": 9.1}, "CCSD(T) against ωB97M-V": {"on_each_member's_sign": {"agree": 6, "disagree": 0}, "on_each_pair's_order": {"agree": 14, "disagree": 0, "too_close_to_tell": 1}, "mean_difference": 0.01, "mean_absolute_difference_as_percent_of_the_mean_size": 2.2, "mean_absolute_difference_in_changes_between_members_as_percent_of_their_mean_size": 8.1}}}, {"quantity": "the threshold at 0 K of dissociative ionisation, in eV", "methods_and_checks": ["A threshold is the least energy that an electron has to bring for the parts at rest, with no barrier or resonance calculated, and a negative one means that the step gives out energy. Single points in PySCF, in a triple-zeta basis with diffuse functions (quadruple zeta for CCSD(T)), on ωB97X-D3(BJ) structures, with a shared spin–orbit shift and, unless the value is vertical, zero-point energy. A member may never have been made. Each ion has the lowest form that any start reached. Other isomers weren't searched for, and may lie lower. The check that follows covers only the members that are marked as within it. On 16 measured thresholds of dissociative ionisation (of halomethanes, three hydrides and three carbonyls), ωB97M-V is off by a mean of 0.25 eV (2.1%), which passes the limit of 3% that was set beforehand, as do its trends."], "members": [{"member": "e⁻ + HfCp2Cl → HfCpCl⁺ + Cp + 2 e⁻ (X = Cp)", "ωB97M-V": 11.08, "PBE0-D3(BJ)": 10.96, "r²SCAN-D4": 10.93, "B2GP-PLYP-D3(BJ)": 11.21}, {"member": "e⁻ + HfH2Cl → HfHCl⁺ + H + 2 e⁻ (X = H)", "ωB97M-V": 10.37, "PBE0-D3(BJ)": 10.23, "r²SCAN-D4": 10.32, "B2GP-PLYP-D3(BJ)": 10.25, "CCSD(T)": 10.36}, {"member": "e⁻ + HfF2Cl → HfFCl⁺ + F + 2 e⁻ (X = F)", "ωB97M-V": 14.33, "PBE0-D3(BJ)": 14.22, "r²SCAN-D4": 14.4, "B2GP-PLYP-D3(BJ)": 14.33, "CCSD(T)": 14.39}, {"member": "e⁻ + HfClBr2 → HfClBr⁺ + Br + 2 e⁻ (X = Br)", "ωB97M-V": 11.89, "PBE0-D3(BJ)": 11.91, "r²SCAN-D4": 12.03, "B2GP-PLYP-D3(BJ)": 11.95, "CCSD(T)": 11.97}, {"member": "e⁻ + HfCl(NH2)2 → HfCl(NH2)⁺ + NH2 + 2 e⁻ (X = NH2, amido)", "ωB97M-V": 11.36, "PBE0-D3(BJ)": 11.23, "r²SCAN-D4": 11.26, "B2GP-PLYP-D3(BJ)": 11.3, "CCSD(T)": 11.38}, {"member": "e⁻ + HfCl(NMe2)2 → HfCl(NMe2)⁺ + NMe2 + 2 e⁻ (X = NMe2, dimethylamido)", "ωB97M-V": 10.43, "PBE0-D3(BJ)": 10.3, "r²SCAN-D4": 10.29, "B2GP-PLYP-D3(BJ)": 10.42}, {"member": "e⁻ + HfCl(OH)2 → HfCl(OH)⁺ + OH + 2 e⁻ (X = OH, hydroxo)", "ωB97M-V": 12.62, "PBE0-D3(BJ)": 12.47, "r²SCAN-D4": 12.58, "B2GP-PLYP-D3(BJ)": 12.61, "CCSD(T)": 12.69}, {"member": "e⁻ + HfCl(OMe)2 → HfCl(OMe)⁺ + OCH3 + 2 e⁻ (X = OMe, methoxo)", "ωB97M-V": 11.87, "PBE0-D3(BJ)": 11.7, "r²SCAN-D4": 11.76, "B2GP-PLYP-D3(BJ)": 11.91, "CCSD(T)": 12.0}], "agreement": {"margin": 0.05, "all methods": {"on_each_member's_sign": {"agree": 8, "disagree": 0}, "on_each_pair's_order": {"agree": 26, "disagree": 0, "too_close_to_tell": 2}}, "PBE0-D3(BJ) against ωB97M-V": {"on_each_member's_sign": {"agree": 8, "disagree": 0}, "on_each_pair's_order": {"agree": 27, "disagree": 0, "too_close_to_tell": 1}, "mean_difference": -0.116, "mean_absolute_difference_as_percent_of_the_mean_size": 1.0, "mean_absolute_difference_in_changes_between_members_as_percent_of_their_mean_size": 3.8}, "r²SCAN-D4 against ωB97M-V": {"on_each_member's_sign": {"agree": 8, "disagree": 0}, "on_each_pair's_order": {"agree": 26, "disagree": 0, "too_close_to_tell": 2}, "mean_difference": -0.0475, "mean_absolute_difference_as_percent_of_the_mean_size": 0.9, "mean_absolute_difference_in_changes_between_members_as_percent_of_their_mean_size": 8.0}, "B2GP-PLYP-D3(BJ) against ωB97M-V": {"on_each_member's_sign": {"agree": 8, "disagree": 0}, "on_each_pair's_order": {"agree": 27, "disagree": 0, "too_close_to_tell": 1}, "mean_difference": 0.00375, "mean_absolute_difference_as_percent_of_the_mean_size": 0.5, "mean_absolute_difference_in_changes_between_members_as_percent_of_their_mean_size": 6.0}, "CCSD(T) against ωB97M-V": {"on_each_member's_sign": {"agree": 6, "disagree": 0}, "on_each_pair's_order": {"agree": 14, "disagree": 0, "too_close_to_tell": 1}, "mean_difference": 0.0583, "mean_absolute_difference_as_percent_of_the_mean_size": 0.5, "mean_absolute_difference_in_changes_between_members_as_percent_of_their_mean_size": 3.8}}}, {"quantity": "the threshold at 0 K of dissociative attachment, with the electron on what remains, in eV", "methods_and_checks": ["A threshold is the least energy that an electron has to bring for the parts at rest, with no barrier or resonance calculated, and a negative one means that the step gives out energy. Single points in PySCF, in a triple-zeta basis with diffuse functions (quadruple zeta for CCSD(T)), on ωB97X-D3(BJ) structures, with a shared spin–orbit shift and, unless the value is vertical, zero-point energy. A member may never have been made. Each ion has the lowest form that any start reached. Other isomers weren't searched for, and may lie lower. Thresholds of attachment aren't checked against measurements."], "members": [{"member": "e⁻ + HfCp2Cl → HfCpCl⁻ + Cp (X = Cp)", "ωB97M-V": 3.91, "PBE0-D3(BJ)": 3.92, "r²SCAN-D4": 3.8, "B2GP-PLYP-D3(BJ)": 4.03}, {"member": "e⁻ + HfH2Cl → HfHCl⁻ + H (X = H)", "ωB97M-V": 2.15, "PBE0-D3(BJ)": 2.19, "r²SCAN-D4": 2.31, "B2GP-PLYP-D3(BJ)": 2.12, "CCSD(T)": 2.06}, {"member": "e⁻ + HfF2Cl → HfFCl⁻ + F (X = F)", "ωB97M-V": 5.57, "PBE0-D3(BJ)": 5.64, "r²SCAN-D4": 5.93, "B2GP-PLYP-D3(BJ)": 5.64, "CCSD(T)": 5.57}, {"member": "e⁻ + HfClBr2 → HfClBr⁻ + Br (X = Br)", "ωB97M-V": 2.97, "PBE0-D3(BJ)": 3.25, "r²SCAN-D4": 3.47, "B2GP-PLYP-D3(BJ)": 3.17, "CCSD(T)": 3.02}, {"member": "e⁻ + HfCl(NH2)2 → HfCl(NH2)⁻ + NH2 (X = NH2, amido)", "ωB97M-V": 3.72, "PBE0-D3(BJ)": 3.78, "r²SCAN-D4": 3.87, "B2GP-PLYP-D3(BJ)": 3.74, "CCSD(T)": 3.63}, {"member": "e⁻ + HfCl(NMe2)2 → HfCl(NMe2)⁻ + NMe2 (X = NMe2, dimethylamido)", "ωB97M-V": 3.24, "PBE0-D3(BJ)": 3.3, "r²SCAN-D4": 3.36, "B2GP-PLYP-D3(BJ)": 3.38}, {"member": "e⁻ + HfCl(OH)2 → HfCl(OH)⁻ + OH (X = OH, hydroxo)", "ωB97M-V": 4.75, "PBE0-D3(BJ)": 4.78, "r²SCAN-D4": 4.96, "B2GP-PLYP-D3(BJ)": 4.82, "CCSD(T)": 4.73}, {"member": "e⁻ + HfCl(OMe)2 → HfCl(OMe)⁻ + OCH3 (X = OMe, methoxo)", "ωB97M-V": 4.23, "PBE0-D3(BJ)": 4.25, "r²SCAN-D4": 4.39, "B2GP-PLYP-D3(BJ)": 4.41, "CCSD(T)": 4.32}], "agreement": {"margin": 0.05, "all methods": {"on_each_member's_sign": {"agree": 8, "disagree": 0}, "on_each_pair's_order": {"agree": 26, "disagree": 2}}, "PBE0-D3(BJ) against ωB97M-V": {"on_each_member's_sign": {"agree": 8, "disagree": 0}, "on_each_pair's_order": {"agree": 27, "disagree": 0, "too_close_to_tell": 1}, "mean_difference": 0.0712, "mean_absolute_difference_as_percent_of_the_mean_size": 1.9, "mean_absolute_difference_in_changes_between_members_as_percent_of_their_mean_size": 6.2}, "r²SCAN-D4 against ωB97M-V": {"on_each_member's_sign": {"agree": 8, "disagree": 0}, "on_each_pair's_order": {"agree": 26, "disagree": 2}, "mean_difference": 0.194, "mean_absolute_difference_as_percent_of_the_mean_size": 5.8, "mean_absolute_difference_in_changes_between_members_as_percent_of_their_mean_size": 15.7}, "B2GP-PLYP-D3(BJ) against ωB97M-V": {"on_each_member's_sign": {"agree": 8, "disagree": 0}, "on_each_pair's_order": {"agree": 28, "disagree": 0}, "mean_difference": 0.0962, "mean_absolute_difference_as_percent_of_the_mean_size": 2.7, "mean_absolute_difference_in_changes_between_members_as_percent_of_their_mean_size": 7.4}, "CCSD(T) against ωB97M-V": {"on_each_member's_sign": {"agree": 6, "disagree": 0}, "on_each_pair's_order": {"agree": 15, "disagree": 0}, "mean_difference": -0.01, "mean_absolute_difference_as_percent_of_the_mean_size": 1.5, "mean_absolute_difference_in_changes_between_members_as_percent_of_their_mean_size": 5.8}}}]}